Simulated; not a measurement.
{"formula": "C3H5N9O3", "space_group": "P2_1", "property": "relaxed structure and formation energy", "method": {"name": "r²SCAN+rVV10", "program": "dft", "known_error": "On molecular and organic crystals with hydrogen in our tests, none with a Hubbard U, it put 14 formation energies 0.1 eV per atom below their measured enthalpies, and made volumes 5% too small, on average. Its competing phases and elements may have used any of our builds. Put on one zero, their energies agreed within 0.13 meV per atom in nine of ten, but about one magnetic run in fifty ended in another state."}, "notes": ["The hull is built from a list of measured and predicted phases of these elements, in the same method. Most of those were relaxed by a learned potential and then loosely by DFT, which in a few left the potential's cell as it was.", "The formation energy leaves out zero-point energy, which matters with so much hydrogen, and in our tests those of compounds rich in N–H bonds lay 0.06 to 0.19 eV per atom below their measured enthalpies.", "The cohesive energy is relative to free atoms, and not to free molecules.", "An organic compound can lie far above the hull and still keep, since its bonds change only over high barriers.", "The groups are judged by their atoms' distances, and leave out bonds to metals.", "A label such as C1 counts that element's sites, in the structure's order.", "The formation energy is relative to graphite, H₂ molecules, O₂ molecules and N₂ molecules.", "Our list of phases has no other structure of this formula, so none was compared.", "In a crystal of molecules, the gap in r²SCAN+rVV10 was typically 35 to 45% narrower than by G₀W₀ in our tests."], "values": {"formation_energy_eV_per_atom": -0.034, "energy_above_hull_meV_per_atom": 467, "cohesive_energy_eV_per_atom": 4.36, "band_gap_eV": 3.56, "gap_is_direct": false, "least_direct_gap_eV": 3.58, "density_g_per_cm3": 1.87, "volume_Å3_per_atom": 9.53, "magnetic_order": "none", "covalent_groups_of_non_metals_per_formula_unit": {"C3H3N9O2": 1, "H2O": 1}, "dimensions_of_bonding": 0, "is_polar": true, "nearest_neighbours_Å": {"H–O": 0.97, "H–N": 1.06, "C–H": 1.09, "O–N": 1.22, "N–N": 1.3, "C–N": 1.32}, "neighbours": {"C1": "2 H at 1.09 Å (109° apart), 1 N at 1.46 Å and 1 C at 1.48 Å (N–C–C 113°)", "C2": "3 N (1 at 1.32, 1 at 1.34 and 1 at 1.44 Å)", "C3": "2 N at 1.32 and 1.33 Å (108° apart) and 1 C at 1.48 Å", "H1": "1 O at 0.98 Å, facing 1 O at 1.78 Å (O–H···O 171°)", "H2 and H3": "1 C at 1.09 Å", "H4": "1 O at 0.97 Å, facing 1 N at 2.07 Å (O–H···N 149°)", "H5": "1 N at 1.06 Å, facing 1 N at 1.70 Å (N–H···N 163°)", "O1": "2 H at 0.97 and 0.98 Å (107° apart)", "O2 and O3": "1 N at 1.22 Å", "N1, N6 and N7": "2 N at 1.30 to 1.34 Å (106 to 110° apart)", "N2, N4 and N9": "1 N at 1.30 to 1.34 Å and 1 C at 1.32 to 1.34 Å (N–N–C 100 to 107°)", "N3": "2 N at 1.31 and 1.33 Å and 1 C at 1.46 Å", "N5": "2 O at 1.22 Å (126° apart) and 1 C at 1.44 Å", "N8": "1 H at 1.06 Å, 1 N at 1.33 Å and 1 C at 1.33 Å (N–N–C 109°)"}, "lowest_mixture_of_other_formulas": [{"formula": "NH4HCO3", "space_group": "Pccn", "share_of_atoms": 0.5, "formation_energy_eV_per_atom": -0.965, "structure_is_from": "the Materials Project"}, {"formula": "N2", "space_group": "P4_2/mnm", "share_of_atoms": 0.4, "formation_energy_eV_per_atom": -0.047, "structure_is_from": "the Materials Project"}, {"formula": "C", "share_of_atoms": 0.1}], "energy_above_that_mixture_meV_per_atom": 467}, "measured": ["Measured at 100 K: a = 6.324 Å, b = 4.921 Å, c = 13.032 Å and β = 101.13° (Journal of Materials Chemistry, 2009; COD 7200617). The relaxed volume is 4.2% smaller. In the measured cell, the relaxed fractional coordinates put every atom but H within 0.08 Å of its measured place, and every H within 0.25 Å. A measured place of H is often rough, above all where it was found with X-rays, which hardly see H and put it too near the atom that it is bonded to.", "Measured: volume 9.95 Å³/atom (100 K, diffraction)."], "structure": {"cell": {"a": 6.232, "b": 4.868, "c": 12.835, "beta": 101.87}, "sites": [["C", "2a", 0.1464, 0, 0.2187], ["C", "2a", 0.2299, 0.2518, 0.4744], ["C", "2a", 0.3503, 0.0016, 0.176], ["H", "2a", 0.0128, 0.882, 0.9814], ["H", "2a", 0.0143, 0.1023, 0.1635], ["H", "2a", 0.0962, 0.791, 0.2324], ["H", "2a", 0.1473, 0.0948, 0.9295], ["H", "2a", 0.4267, 0.568, 0.1556], ["O", "2a", 0.0081, 0.0673, 0.9508], ["O", "2a", 0.2455, 0.4279, 0.6394], ["O", "2a", 0.4324, 0.0579, 0.6241], ["N", "2a", 0.0589, 0.3835, 0.3248], ["N", "2a", 0.0975, 0.4491, 0.4253], ["N", "2a", 0.1694, 0.1515, 0.3182], ["N", "2a", 0.2792, 0.0608, 0.4102], ["N", "2a", 0.309, 0.2449, 0.588], ["N", "2a", 0.3742, 0.364, 0.8883], ["N", "2a", 0.3718, 0.6299, 0.885], ["N", "2a", 0.453, 0.7813, 0.1492], ["N", "2a", 0.4577, 0.2214, 0.1544]], "relaxed_in": "r²SCAN+rVV10", "before_relaxation": {"source": "a measured one from the Crystallography Open Database", "space_group": "P2_1", "cell": {"a": 6.324, "b": 4.921, "c": 13.032, "beta": 101.13}, "sites": [["C", "2a", 0.145, 0, 0.2219], ["C", "2a", 0.2277, 0.2494, 0.4731], ["C", "2a", 0.3466, 0.0066, 0.1787], ["H", "2a", 0.01, 0.902, 0.975], ["H", "2a", 0.033, 0.096, 0.1749], ["H", "2a", 0.101, 0.822, 0.2342], ["H", "2a", 0.137, 0.086, 0.934], ["H", "2a", 0.424, 0.615, 0.163], ["O", "2a", 0.0143, 0.0681, 0.9508], ["O", "2a", 0.2481, 0.4263, 0.6361], ["O", "2a", 0.4307, 0.0598, 0.6192], ["N", "2a", 0.0582, 0.3795, 0.3268], ["N", "2a", 0.0981, 0.446, 0.4265], ["N", "2a", 0.166, 0.15, 0.3199], ["N", "2a", 0.2761, 0.0595, 0.4104], ["N", "2a", 0.3087, 0.2434, 0.5846], ["N", "2a", 0.3793, 0.3723, 0.8857], ["N", "2a", 0.3787, 0.6361, 0.8821], ["N", "2a", 0.4482, 0.789, 0.1522], ["N", "2a", 0.4501, 0.2259, 0.1578]]}}, "notes_on_the_results": {"notes": ["DFT reaches this structure both by itself and after a learned potential has taken the relaxation's first steps. No distortion of lower symmetry was looked for, except any that an order of spins or orbitals brings, so the crystal may be unstable against one.", "The strongest bonds, judged by their lengths, form separate C₃H₃O₂N₉ and H₂O groups, and the shortest contact between those is H–N at 1.70 Å. That joins two of one kind of part, and not parts of different kinds. Between atoms other than H it is N–N at 2.73 Å.", "The relaxed crystal is itself among the listed phases, and the Materials Project or the COD lists a sample in its space group.", "No moments survive from a start with parallel spins.", "The band gap is indirect, from a point near k = (0.12, 0.02, −0.2) to a point near k = (0, 0.43, 0). The least direct gap lies at a point near k = (0.07, 0.44, −0.23). Here k is in the reciprocal axes of the conventional cell."]}, "run_times": {"relaxation_and_ground_state": ["The learned potential PET-MAD, first guess at the structure, which DFT may not use (40 atoms): 41 s on 4 vCPUs (AMD EPYC).", "r²SCAN+rVV10 single point, 2 runs (40 atoms, 24 k-points, spin-polarised): 12 to 16 s each on 16 vCPUs (AMD EPYC).", "r²SCAN+rVV10 relaxation, 4 runs (40 atoms): from 14 s (18 k-points, 11 steps) to 33 s (24 k-points, 14 steps) on 16 vCPUs (AMD EPYC), summing to 86 s.", "r²SCAN+rVV10 single point with band energies, 3 runs (40 atoms, 32 k-points): from 11 s (bands at 17 k-points) to 27 s (bands at 89 k-points) on 16 vCPUs (AMD EPYC), summing to 63 s.", "Together these used 50 vCPU-minutes."]}}